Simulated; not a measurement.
{"formula": "Rb2K2OI2", "space_group": "I4/mmm", "property": "point defect", "of": {"defect": "Ba on K's site"}, "method": {"name": "HSE06 supercell at one k-point, with the atoms held where r²SCAN+rVV10 left them after a search in PBEsol, and corrected for its size", "program": "VASP 6.6.1, with our DFT code for the band gap and the permittivities, and pydefect 0.10.1 for the correction"}, "notes": ["Charges from +1 to −1 were calculated, in a supercell of 56 atoms whose images lie 10.6 Å apart. There, at one mean-value k-point, away from Γ, VASP relaxed seven defect structures with PBEsol, and then, with r²SCAN+rVV10, the best at each charge that the defect held. A relaxation stops, often at its first step in the second functional, once it is predicted to gain under 4 meV more in the first or 8 meV in the second, and that gain is counted. One that runs out of steps may have up to 50 meV left. The size correction (after Kumagai and Oba) uses a static permittivity of 5.6 to 6.0 by axis.", "Only the nearest neighbours are listed, so longer bonds may be left out.", "The remaining notes are on the crystal's structure and ground state.", "The gap in r²SCAN+rVV10 is typically 20 to 30% too narrow, by our tests."], "caution": "Some of these results are doubtful; see the notes after them.", "values": {"host_band_gap_eV": 2.44, "stable_charges": [1, 0], "further_charges_may_be_stable": true, "transition_levels": [{"charges": "+1/0", "above_valence_band_eV": 2.3, "below_conduction_band_eV": 0.14, "kind": "shallow donor"}]}, "structure": {"cell": {"a": 5.289, "c": 17.948}, "sites": [["Rb", "4e", 0, 0, 0.1495], ["K", "4c", 0, 0.5, 0], ["O", "2a", 0, 0, 0], ["I", "4e", 0, 0, 0.3583]], "relaxed_in": "r²SCAN+rVV10", "starting_structure": "a calculated one, made by putting other elements into a structure from the Materials Project or the Crystallography Open Database and relaxing it with the learned potential PET-OMat"}, "ground_state": {"method": "r²SCAN+rVV10", "program": "our DFT code", "energy_above_hull_meV_per_atom": 0, "magnetic_order": "none"}, "notes_on_the_results": {"notes": ["VASP then ran HSE06 on two of the defect's structures and on the perfect cell, with the atoms held. Those are the states that were stable in r²SCAN or might become so, and the hybrid hasn't tested any other charge. The valence-band top is the perfect cell's highest level, moved by r²SCAN's step from its k-point to the true top, and the gap of 2.4 eV is HSE06's by our DFT code. These values leave out spin–orbit coupling, which hardly changes the ground state's gap.", "As the Fermi level rises through the gap, the defect's charge goes from +1 to 0. (+1/0) is shallow: no deeper state of its electron was found, and a hydrogen-like model with a calculated band mass of 0.35 free-electron masses binds it by roughly 0.14 eV. No negative state was found to be stable in the gap.", "Counting from the valence-band top, the study from r²SCAN+rVV10's energies, in the same gap, has (+1/0) shallow, about 0.14 eV from the conduction-band bottom by a hydrogen-like model.", "At a charge of +1, it has 2 O at 2.52 Å and 4 I at 3.62 Å, where K had 2 O at 2.64 Å and 4 I at 3.67 Å.", "At a charge of −1 the extra electrons spread widely from each of the search's usual starting structures that settled in PBEsol, whose conduction band lies too low. So two distorted starting structures were relaxed again at a k-point where that band lies 0.77 eV higher. None gave a settled structure with those electrons localised in the gap. A DX centre isn't ruled out.", "A shallow level's depth isn't the hybrid's own, since the model takes its mass and permittivity from the study in r²SCAN. HSE06 often makes so wide a gap too narrow, by a few tenths of an eV or, in the widest, by over 2 eV, so levels may lie further from one edge or both than is given, and one just inside the true gap may be missed."], "on_the_method": {"known_error": "Twenty donors' levels were 0.13 eV from measured ones on average, but the eight deeper than 0.1 eV were 0.3 off and the worst 1.2."}}, "run_times": {"this_property": ["Our DFT code, r²SCAN single point, 2 runs (7 atoms): 6 s (147 k-points) and 7 s (36 k-points) on 4 vCPUs.", "Our DFT code, r²SCAN single point with band energies, 3 runs (7 atoms): from 5 s (36 k-points, bands at 4 k-points) to 11 s (72 k-points, bands at 4 k-points) on 4 vCPUs, summing to 27 s.", "Our DFT code, HSE06 single point (7 atoms, 75 k-points): 34 s on 16 vCPUs (Intel Xeon).", "Our DFT code, r²SCAN DFPT Γ-point phonons, permittivity and Born charges with their ground state (7 atoms, 75 k-points, further k-points of its own for the field's response): 29 s on 16 vCPUs (Intel Xeon).", "pydefect, finite-size charge corrections, 8 runs: 2 to 4 s each on 4 vCPUs, summing to 22 s.", "Its runs, timed or not, include those on the perfect crystal, and the semilocal search for the defect's structures."]}}